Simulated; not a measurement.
{"series": "H that leaves one passivated site, to end in a nearby bond (at H122, a dangling bond on In, backed by two P and one O) in a stack of Al₂O₃ on In-terminated InP(001), by the charge", "what_changes": "the charge", "about": "These values are gathered from the members' own records, and the series may have further members that aren't given here. A pair of members is compared in the methods that have both. The methods disagree on it if two put it in opposite orders, each by more than any stated margin, and it's otherwise too close to tell if one is within that margin. Signs are counted likewise. A percentage is null where the mean size is within the margin. Agreement between methods doesn't show that they're right.", "quantities": [{"quantity": "the reverse barrier, in eV", "methods_and_checks": [{"for": ["no added charge"], "about": "Plane-wave PAW DFT, with waves that fade out about a cutoff of 510 eV and end at 561, the one k-point (¼, ¼, ¼) and 0.01 eV of Gaussian smearing. A learned potential proposed each route, and r²SCAN and HSE06 each relaxed its ends and its elastic band, unless a member's note says otherwise. The other hybrids are single points on HSE06's path, and the other functionals on r²SCAN's. Each member has its own lowest route, so the partner atoms can differ, as well as what the series changes. A route has a start and an end. Each is this route's own local minimum, with the reactants or the products side by side, and their lowest form can lie well under it. Against 10 measured activation energies of H₂'s reaction with dangling bonds and of the H's loss, with zero-point terms, HSE06 was 0.35 eV off on average (16% of their size). That missed our marks, but beat predicting no change between like cases. The others' mean misses were: HISS 0.36 eV (17%), r²SCAN 0.39 eV (18%). At the Si and Ge of a channel, its barriers counted from H₂ in the gas were on average 0.33 eV too low (21%), and its energies to free an H atom 0.48 eV too high (18%). Some of the measured barriers count from H₂ dissolved in the oxide, which could move that first error by 0.1 eV (6%) either way. Those are all in Si, SiGe, SiC or SiO₂, and no other material's, passivant's or step's energy was checked. On Al₂O₃ on In-terminated InP(001): The disorder of so small a cell leaves a built-in field of about 0.5 V/nm in the film, in HSE06, which shifts its levels with depth."}, {"for": ["+1"], "about": "Plane-wave PAW DFT, with waves that fade out about a cutoff of 510 eV and end at 561, the one k-point (¼, ¼, ¼) and 0.01 eV of Gaussian smearing. A learned potential proposed each route, and r²SCAN and HSE06 each relaxed its ends and its elastic band, unless a member's note says otherwise. The other hybrids are single points on HSE06's path, and the other functionals on r²SCAN's. Each member has its own lowest route, so the partner atoms can differ, as well as what the series changes. A route has a start and an end. Each is this route's own local minimum, with the reactants or the products side by side, and their lowest form can lie well under it. Against 10 measured activation energies of H₂'s reaction with dangling bonds and of the H's loss, with zero-point terms, HSE06 was 0.35 eV off on average (16% of their size). That missed our marks, but beat predicting no change between like cases. The others' mean misses were: HISS 0.36 eV (17%), r²SCAN 0.39 eV (18%). At the Si and Ge of a channel, its barriers counted from H₂ in the gas were on average 0.33 eV too low (21%), and its energies to free an H atom 0.48 eV too high (18%). Some of the measured barriers count from H₂ dissolved in the oxide, which could move that first error by 0.1 eV (6%) either way. Those are all in Si, SiGe, SiC or SiO₂, and no other material's, passivant's or step's energy was checked. For Al₂O₃ on In-terminated InP(001), the HSE06 barrier for electrons from the valence edge of InP into amorphous Al₂O₃, as a mean over its interfaces, is 0.16 eV (4%) over the median of 2 laboratories' measurements, which span 0.6 eV. On Al₂O₃ on In-terminated InP(001): The disorder of so small a cell leaves a built-in field of about 0.5 V/nm in the film, in HSE06, which shifts its levels with depth."}], "members": [{"member": "no added charge", "note": "It breaks In2–P9, In2–P10 and In2–H263. It forms P10–H263. In HSE06 and r²SCAN H263 ends on P10 alone, and not midway in a bond. In r²SCAN another route's end, with the products placed otherwise, lies 0.18 eV under this one's, so the barrier from there is that much higher.", "HSE06": 0.88, "HISS": 0.85, "r²SCAN": 0.91, "RPBE": 0.95}, {"member": "+1", "note": "It breaks In1–O121, In2–P10 and In2–H263. It forms In2–O121 and P10–H263. In HSE06 In2 doesn't end bare, but bonded to O121 too. In HSE06 and r²SCAN H263 ends on P10 alone, and not midway in a bond. In r²SCAN another route's end, with the products placed otherwise, lies 0.66 eV under this one's, so the barrier from there is that much higher. The two paths differ in whether In1–O121 changes, so some of the functionals' spread may come from that.", "HSE06": 0.6, "HISS": 0.8, "r²SCAN": 0.46}], "agreement": {"margin": 0.05, "all methods": {"on_each_member's_sign": {"agree": 2, "disagree": 0}, "on_each_pair's_order": {"agree": 0, "disagree": 0, "too_close_to_tell": 1}}, "HISS against HSE06": {"on_each_member's_sign": {"agree": 2, "disagree": 0}, "on_each_pair's_order": {"agree": 0, "disagree": 0, "too_close_to_tell": 1}, "mean_difference": 0.085, "mean_absolute_difference_as_percent_of_the_mean_size": 15.5, "mean_absolute_difference_in_changes_between_members_as_percent_of_their_mean_size": 82.1}, "r²SCAN against HSE06": {"on_each_member's_sign": {"agree": 2, "disagree": 0}, "on_each_pair's_order": {"agree": 1, "disagree": 0}, "mean_difference": -0.055, "mean_absolute_difference_as_percent_of_the_mean_size": 11.5, "mean_absolute_difference_in_changes_between_members_as_percent_of_their_mean_size": 60.7}}}, {"quantity": "the top's height over the separated reactants, with the site neutral, any molecule in the gas and any carrier at the band edge of InP, in eV", "methods_and_checks": [{"for": ["no added charge"], "about": "Plane-wave PAW DFT, with waves that fade out about a cutoff of 510 eV and end at 561, the one k-point (¼, ¼, ¼) and 0.01 eV of Gaussian smearing. A learned potential proposed each route, and r²SCAN and HSE06 each relaxed its ends and its elastic band, unless a member's note says otherwise. The other hybrids are single points on HSE06's path, and the other functionals on r²SCAN's. Each member has its own lowest route, so the partner atoms can differ, as well as what the series changes. A route has a start and an end. Each is this route's own local minimum, with the reactants or the products side by side, and their lowest form can lie well under it. Against 10 measured activation energies of H₂'s reaction with dangling bonds and of the H's loss, with zero-point terms, HSE06 was 0.35 eV off on average (16% of their size). That missed our marks, but beat predicting no change between like cases. The others' mean misses were: HISS 0.36 eV (17%), r²SCAN 0.39 eV (18%). At the Si and Ge of a channel, its barriers counted from H₂ in the gas were on average 0.33 eV too low (21%), and its energies to free an H atom 0.48 eV too high (18%). Some of the measured barriers count from H₂ dissolved in the oxide, which could move that first error by 0.1 eV (6%) either way. Those are all in Si, SiGe, SiC or SiO₂, and no other material's, passivant's or step's energy was checked. On Al₂O₃ on In-terminated InP(001): The disorder of so small a cell leaves a built-in field of about 0.5 V/nm in the film, in HSE06, which shifts its levels with depth."}, {"for": ["+1"], "about": "Plane-wave PAW DFT, with waves that fade out about a cutoff of 510 eV and end at 561, the one k-point (¼, ¼, ¼) and 0.01 eV of Gaussian smearing. A learned potential proposed each route, and r²SCAN and HSE06 each relaxed its ends and its elastic band, unless a member's note says otherwise. The other hybrids are single points on HSE06's path, and the other functionals on r²SCAN's. Each member has its own lowest route, so the partner atoms can differ, as well as what the series changes. A route has a start and an end. Each is this route's own local minimum, with the reactants or the products side by side, and their lowest form can lie well under it. Against 10 measured activation energies of H₂'s reaction with dangling bonds and of the H's loss, with zero-point terms, HSE06 was 0.35 eV off on average (16% of their size). That missed our marks, but beat predicting no change between like cases. The others' mean misses were: HISS 0.36 eV (17%), r²SCAN 0.39 eV (18%). At the Si and Ge of a channel, its barriers counted from H₂ in the gas were on average 0.33 eV too low (21%), and its energies to free an H atom 0.48 eV too high (18%). Some of the measured barriers count from H₂ dissolved in the oxide, which could move that first error by 0.1 eV (6%) either way. Those are all in Si, SiGe, SiC or SiO₂, and no other material's, passivant's or step's energy was checked. For Al₂O₃ on In-terminated InP(001), the HSE06 barrier for electrons from the valence edge of InP into amorphous Al₂O₃, as a mean over its interfaces, is 0.16 eV (4%) over the median of 2 laboratories' measurements, which span 0.6 eV. On Al₂O₃ on In-terminated InP(001): The disorder of so small a cell leaves a built-in field of about 0.5 V/nm in the film, in HSE06, which shifts its levels with depth."}], "members": [{"member": "no added charge", "note": "It breaks In2–P9, In2–P10 and In2–H263. It forms P10–H263. In HSE06 and r²SCAN H263 ends on P10 alone, and not midway in a bond. In r²SCAN another route's end, with the products placed otherwise, lies 0.18 eV under this one's, so the barrier from there is that much higher.", "HSE06": 1.21, "HISS": 1.32, "r²SCAN": 1.2, "RPBE": 1.16}, {"member": "+1", "note": "It breaks In1–O121, In2–P10 and In2–H263. It forms In2–O121 and P10–H263. In HSE06 In2 doesn't end bare, but bonded to O121 too. In HSE06 and r²SCAN H263 ends on P10 alone, and not midway in a bond. In r²SCAN another route's end, with the products placed otherwise, lies 0.66 eV under this one's, so the barrier from there is that much higher. The two paths differ in whether In1–O121 changes, so some of the functionals' spread may come from that.", "HSE06": 0.37, "HISS": 0.4, "r²SCAN": 0.51}], "agreement": {"margin": 0.05, "all methods": {"on_each_member's_sign": {"agree": 2, "disagree": 0}, "on_each_pair's_order": {"agree": 1, "disagree": 0}}, "HISS against HSE06": {"on_each_member's_sign": {"agree": 2, "disagree": 0}, "on_each_pair's_order": {"agree": 1, "disagree": 0}, "mean_difference": 0.07, "mean_absolute_difference_as_percent_of_the_mean_size": 8.9, "mean_absolute_difference_in_changes_between_members_as_percent_of_their_mean_size": 9.5}, "r²SCAN against HSE06": {"on_each_member's_sign": {"agree": 2, "disagree": 0}, "on_each_pair's_order": {"agree": 1, "disagree": 0}, "mean_difference": 0.065, "mean_absolute_difference_as_percent_of_the_mean_size": 9.5, "mean_absolute_difference_in_changes_between_members_as_percent_of_their_mean_size": 17.9}}}]}